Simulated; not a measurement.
{"formula": "Li2CdSiS4", "space_group": "Pmn2_1", "property": "piezoelectric response", "method": {"name": "r²SCAN, from the Berry phases and stresses of strained cells, the Born charges and the vibrations at Γ, at 0 K", "program": "dft", "known_error": "In our tests of r²SCAN on three crystals like wurtzite, d₃₃ was 2 to 20% from the measured one, and a soft crystal's coefficients, or those whose electrons' and atoms' parts largely cancel, can be much further off."}, "notes": ["The coefficients are the independent ones of one domain, in Voigt's notation, with x along a and y in the plane of a and b. e is for a held strain, and d for a free crystal. Both change sign in the inverted crystal.", "The remaining notes are on the crystal's structure and ground state.", "The gap in r²SCAN is typically 20 to 30% too narrow, by our tests."], "structure": {"cell": {"a": 7.662, "b": 6.801, "c": 6.342}, "sites": [["Li", "4b", 0.2457, 0.1702, 0], ["Cd", "2a", 0, 0.3554, 0.4998], ["Si", "2a", 0, 0.6756, 1.0006], ["S", "2a", 0, 0.3761, 0.903], ["S", "2a", 0, 0.6947, 0.3361], ["S", "4b", 0.223, 0.8282, 0.8825]], "relaxed_in": "r²SCAN", "starting_structure": "a calculated one from the Open Quantum Materials Database"}, "values": {"largest_longitudinal_e_C_per_m2": 0.35, "largest_longitudinal_d_pC_per_N": 6.8, "largest_shear_d_pC_per_N": 11.6, "size_of_hydrostatic_d_pC_per_N": 0.8, "largest_longitudinal_g_mV_m_per_N": 96.3, "largest_thickness_coupling_k2_percent": 2.2, "largest_shear_thickness_coupling_k2_percent": 4.3, "largest_clamped_film_e31f_C_per_m2": 0.34, "largest_harvesting_figure_GPa": 1.7, "e_C_per_m2": {"e15": -0.17, "e24": -0.15, "e31": -0.17, "e32": -0.23, "e33": 0.35}, "d_pC_per_N": {"d15": -9.5, "d24": -9.4, "d31": -2.1, "d32": -5.5, "d33": 6.8}, "elastic_constants_GPa": {"C11": 84.9, "C12": 33.2, "C13": 28.4, "C22": 61.4, "C23": 26.1, "C33": 81.2, "C44": 16.0, "C55": 17.6, "C66": 16.0}}, "ground_state": {"method": "r²SCAN", "program": "dft", "energy_above_hull_meV_per_atom": 0, "magnetic_order": "none"}, "notes_on_the_results": {"notes": ["The longitudinal e is largest in size along c, at +0.35 C/m². Of that, −0.49 comes from the electrons with the atoms held, and +0.84 from the atoms' shifts.", "A plate's most nearly longitudinal thickness vibration has a coupling k² of up to 2.2%, with the plate's normal along c. Along it, the static permittivity with the cell held is 7.5, and the stiffness against stretching is 81 GPa. A shear thickness vibration's k² is up to 4.3%, with the normal along (x, y, z) = (0.00, 0.56, 0.83). Its motion is along (x, y, z) = (0.00, 0.90, −0.43), with an e of 0.24 C/m² in size and a stiffness at zero field of 20.7 GPa. The static permittivity along that normal is 7.1.", "In a film that its substrate holds in the plane, the transverse coefficient e₃₁,f, which is the charge on its faces for a stretch in the plane, is up to 0.34 C/m² in size, with the film's normal along c. With that normal, e₃₁,f is −0.34 C/m² for a stretch along (x, y, z) = (0.00, 1.00, 0.00), against −0.29 for one across that. Of the −0.34, +0.44 comes from the electrons with the atoms held, and −0.78 from the atoms' shifts. The harvesting figure e₃₁,f²/ε is up to 1.7 GPa, with the normal along c, where the film's relative permittivity is 7.7.", "In size, the largest longitudinal d is 6.8 pC/N, along c. The largest voltage coefficient g of a plate with electrodes on its faces, which is d over the free crystal's permittivity, both along its normal, is 96.3 mV m/N, along c. The largest shear coefficient of any cut is 11.6 pC/N in size, with the field along (x, y, z) = (0.00, 0.51, 0.86), and the shear in a plane that contains the field. The hydrostatic coefficient, which is the polarisation that an equal pressure on all sides gives, is 0.8 pC/N in size. For a field along the polar axis, in whichever sense gives the larger result, the least of the three principal strain coefficients is −5.5 pC/N."]}, "run_times": {"this_property": ["r²SCAN DFPT Γ-point phonons, permittivity and Born charges with their ground state (16 atoms, 36 k-points, further k-points of its own for the field's response): 6 s on one H100 GPU.", "r²SCAN single point with Berry-phase polarisation, 7 runs (16 atoms, 4×4×4 k-mesh): 35 to 61 s each on 4 vCPUs, summing to 5.8 min.", "Together these used 23 vCPU-minutes and 6 s of an H100."]}}